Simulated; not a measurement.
{"formula": "CuAlP2Se6", "space_group": "R3", "property": "point defect", "of": {"defect": "As on Se's site", "site": ["Se", "9b", 0.0252, 0.6497, 0.9774]}, "method": {"name": "HSE06 supercell at one k-point, with the atoms held where r²SCAN+rVV10 left them after a search in PBEsol, and corrected for its size", "program": "VASP 6.6.1, with our DFT code for the band gap and the permittivities, and pydefect 0.10.1 for the correction", "known_error": "Only two deep acceptors' levels were checked, which were 0.06 and 0.13 eV deeper than measured."}, "notes": ["Charges from +1 to −1 were calculated, in a supercell of 50 atoms whose images lie 9.9 Å apart. There, at one mean-value k-point, away from Γ, VASP relaxed eleven defect structures with PBEsol, and then, with r²SCAN+rVV10, the best at each charge that the defect held. A relaxation stops, often at its first step in the second functional, once it is predicted to gain under 4 meV more in the first or 8 meV in the second, and that gain is counted. One that runs out of steps may have up to 50 meV left. The size correction (after Kumagai and Oba) uses a static permittivity of 5.6 to 12.8 by axis. Of two sites it is on the one that is lowest at a charge of −1, by 0.22 eV in PBEsol. Its other charges were started only there, and on another site its levels may differ.", "Only the nearest neighbours are listed, so longer bonds may be left out.", "The remaining notes are on the crystal's structure and ground state.", "r²SCAN+rVV10 puts Cu's and Ag's filled d levels too high, so such a compound's gap is typically 0.6 to 1.1 eV too narrow, and can close."], "caution": "Some of these results are doubtful; see the notes after them.", "values": {"host_band_gap_eV": 2.26, "stable_charges": [1, 0, -1], "transition_levels": [{"charges": "+1/0", "above_valence_band_eV": 0.36, "below_conduction_band_eV": 1.91}, {"charges": "0/-1", "above_valence_band_eV": 1.18, "below_conduction_band_eV": 1.08}]}, "structure": {"cell": {"a": 6.299, "c": 20.07}, "sites": [["Cu", "3a", 0, 0, 0], ["Al", "3a", 0, 0, 0.4033], ["P", "3a", 0, 0, 0.6747], ["P", "3a", 0, 0, 0.7848], ["Se", "9b", 0.0105, 0.3477, 0.1454], ["Se", "9b", 0.0252, 0.6497, 0.9774]], "relaxed_in": "r²SCAN+rVV10", "starting_structure": "a calculated one from the Materials Project"}, "ground_state": {"method": "r²SCAN+rVV10", "program": "our DFT code", "energy_above_hull_meV_per_atom": 0, "magnetic_order": "none"}, "notes_on_the_results": {"notes": ["VASP then ran HSE06 on three of the defect's structures and on the perfect cell, with the atoms held. Those are the states that were stable in r²SCAN or might become so, and the hybrid hasn't tested any other charge. The valence-band top is the perfect cell's highest level, moved by r²SCAN's step from its k-point to the true top, and the gap of 2.3 eV is HSE06's by our DFT code.", "As the Fermi level rises through the gap, the defect's charge goes from +1 to 0, then −1. (+1/0) lies 0.36 eV above the valence-band top and 1.91 eV below the conduction-band bottom. (0/−1) lies 1.18 eV above the valence-band top and 1.08 eV below the conduction-band bottom.", "Counting from the valence-band top, the study from r²SCAN+rVV10's energies, in the same gap, has (+1/0) at 0.51 eV; (0/−1) at 1.19 eV.", "At a charge of −1, it has 1 P at 2.25 Å, 1 Cu at 2.46 Å and 1 Al at 2.57 Å, where Se had 1 P at 2.22 Å, 1 Cu at 2.33 Å and 1 Al at 2.65 Å, and one Cu atom has moved 1.3 Å off its site. At a charge of 0, with one unpaired electron and 64% of the atoms' spin on one Cu and one As, it has 1 P at 2.27 Å, 1 Cu at 2.53 Å and 1 Al at 2.58 Å, where Se had 1 P at 2.22 Å, 1 Cu at 2.33 Å and 1 Al at 2.65 Å, and lies 0.4 Å off the site, and one Cu atom has moved 1.4 Å off its site. At a charge of +1, it has 1 P at 2.31 Å, 1 Cu at 2.50 Å and 1 Al at 2.62 Å, where Se had 1 P at 2.22 Å, 1 Cu at 2.33 Å and 1 Al at 2.65 Å, and lies 0.4 Å off the site, and one Cu atom has moved 1.2 Å off its site.", "In the study in r²SCAN, the last hole at a charge of +1 is bound hardly more deeply, if at all, than one that traps itself in the perfect crystal, which gains 0.57 eV with its self-interaction avoided. So it may belong or pass to the host, and that charge may not be stable.", "The remaining notes are on the crystal's structure and ground state.", "The crystal's relaxation moved far from the starting structure."]}, "run_times": {"this_property": ["Our DFT code, r²SCAN single point, 2 runs (10 atoms): 11 s (50 k-points) and 23 s (196 k-points) on 4 vCPUs (AMD EPYC).", "Our DFT code, r²SCAN single point with band energies, 4 runs (10 atoms): from 14 s (50 k-points, bands at 25 k-points) to 20 s (50 k-points, bands at 64 k-points) on 4 vCPUs (AMD EPYC), summing to 66 s.", "Our DFT code, HSE06 single point with band energies (10 atoms, 50 k-points, bands at 3 k-points): 74 s on 16 vCPUs (Intel Xeon).", "Our DFT code, r²SCAN DFPT Γ-point phonons, permittivity and Born charges with their ground state (10 atoms, 81 k-points, further k-points of its own for the field's response): 62 s on 16 vCPUs (AMD EPYC).", "pydefect, finite-size charge corrections, 12 runs: 2 to 6 s each on 4 vCPUs (AMD EPYC), summing to 34 s.", "Its runs, timed or not, include those on the perfect crystal, and the semilocal search for the defect's structures."]}}